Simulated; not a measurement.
{"formula": "Mn3Cr3O8", "space_group": "C2/m", "property": "a calculation that gave no result", "of": {"calculation": "magnetocrystalline anisotropy", "settings": {"functional": "r2SCAN", "self-consistent": false}}, "method": {"name": "magnetocrystalline anisotropy, for the crystal as relaxed in r²SCAN+U (U = 1.7 eV on Mn and 1 eV on Cr)", "program": "dft"}, "notes": ["The remaining notes are on the crystal's structure and ground state.", "In our tests on oxides, the gap in r²SCAN with a U missed measured ones by 0.5 eV on average, and was about as often too wide as too narrow.", "r²SCAN+U can choose the wrong magnetic order, or give one to a crystal that really has none."], "caution": "The crystal's structure or ground state is in some doubt; see the notes after the results.", "structure": {"cell": {"a": 10.538, "b": 5.945, "c": 5.922, "beta": 124.95}, "sites": [["Mn", "2a", 0, 0, 0], ["Mn", "4i", 0.3784, 0, 0.6323], ["Cr", "2c", 0, 0, 0.5], ["Cr", "4e", 0.25, 0.25, 0], ["O", "4i", 0.2319, 0, 0.7546], ["O", "4i", 0.2518, 0, 0.2224], ["O", "8j", 0.0177, 0.2212, 0.773]], "relaxed_in": "r²SCAN+U (U = 1.7 eV on Mn and 1 eV on Cr)", "starting_structure": "a calculated one from the Materials Project"}, "ground_state": {"method": "r²SCAN+U", "program": "dft", "energy_above_hull_meV_per_atom": 9, "magnetic_order": "antiferromagnetic"}, "notes_on_the_results": {"notes": ["The anisotropy is not settled, since the spins' response to spin–orbit coupling comes out unstable. An unstable response may be the method's fault, or the calculated collinear order may be no minimum.", "The remaining notes are on the crystal's structure and ground state.", "In rougher runs, whose k-points may differ, another magnetic order has nearly the lowest one's energy, and a gap in r²SCAN+U that is about 0.4 eV narrower.", "In its magnetic order, a distortion shifts atoms by up to 0.01 Å, which is averaged out in the structure that is given."]}, "run_times": {"this_calculation": ["r²SCAN single point with force-theorem magnetic anisotropy, stopped by an error, 3 runs (28 atoms, 36 k-points, spin-polarised): 84 s to 2.7 min each on 16 vCPUs (AMD EPYC), summing to 5.6 min."]}}